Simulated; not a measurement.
{"formula": "CaAl4O7", "space_group": "C2/c", "property": "pair of antisites", "of": {"defect": "Al and Ca on each other's sites", "charge": 0}, "method": {"name": "r²SCAN supercell, relaxed in a fixed cell", "program": "dft", "known_error": "It wasn't checked against measurement; in seven tests a larger cell changed it by up to 0.34 eV, and may change it by more where the two atoms aren't neighbours or leave their sites."}, "notes": ["Two nearby atoms of unlike elements, from among Al and Ca, were exchanged in a supercell of 96 atoms that repeats every 10.4 Å, and all atoms were relaxed in the fixed cell.", "Only the neutral defect was calculated, though in a crystal with a gap a charged one may cost less.", "An element's sites are numbered in the order in which the structure lists them.", "The remaining notes are on the crystal's structure and ground state.", "The gap in r²SCAN is typically 20 to 30% too narrow, by our tests."], "values": {"energy_to_exchange_two_nearby_atoms_eV": 3.6}, "structure": {"cell": {"a": 12.855, "b": 8.876, "c": 5.449, "beta": 106.51}, "sites": [["Ca", "4e", 0, 0.1937, 0.25], ["Al", "8f", 0.1204, 0.4405, 0.7442], ["Al", "8f", 0.1632, 0.0861, 0.8038], ["O", "4e", 0, 0.4681, 0.25], ["O", "8f", 0.1152, 0.0532, 0.0689], ["O", "8f", 0.1185, 0.2549, 0.6489], ["O", "8f", 0.1929, 0.4436, 0.0808]], "relaxed_in": "r²SCAN", "starting_structure": "a measured one from the Crystallography Open Database"}, "ground_state": {"method": "r²SCAN", "program": "dft", "energy_above_hull_meV_per_atom": 3, "magnetic_order": "none"}, "notes_on_the_results": {"notes": ["The cheapest pair is Al1–Ca (3.48 Å), whose exchange takes 3.60 eV.", "The mean distance to the atoms that were nearest to each site goes from 1.77 to 2.22 Å with Ca on Al1's site (4 O) and from 2.36 to 2.18 Å with Al on Ca's site (5 O, which end at 1.82 to 3.25 Å). The distances that shorten by 0.4 Å or more, to under 3.6 Å, are 2 Al–O from 2.34 to 1.86 Å, 1 Al–O from 2.36 to 1.96 Å, 2 Al–O from 2.71 to 2.02 Å, 1 Al–O from 2.92 to 2.14 Å, 1 Al–Al from 3.29 to 2.86 Å, 2 Ca–O from 3.66 to 3.08 Å and 7 more, which may include new bonds. Besides, 1 Al and 1 O move by 0.7 to 1.0 Å.", "The crystal's gap in r²SCAN is 4.77 eV, and the swap leaves no level deep in it, and no free electrons or holes.", "A learned potential (PET-OMat) gave DFT its first guesses. It also pushed the atoms around this pair to look for other minima, and the lowest that it reached in that way led DFT to the form that counts. Also relaxed: Al1–Ca (3.48 Å) from its first guess, 0.15 eV higher; Al1–Ca (3.60 Å), 0.40 eV higher; Al2–Ca (3.29 Å), 0.74 eV higher; Al2–Ca (3.21 Å), 0.91 eV higher."]}, "run_times": {"this_property": ["The learned potential PET-OMat, relaxations of a supercell with an antisite pair (96 atoms, 4 defect positions): 97 s on 16 vCPUs (AMD EPYC).", "r²SCAN relaxation in a fixed cell, 6 runs (96 atoms, 8 k-points): from 29 s (6 steps) to 55 s (8 steps) on 16 vCPUs (AMD EPYC), summing to 3.9 min.", "r²SCAN single point, 11 runs (96 atoms): from 31 s (8 k-points, spin-polarised) to 44 s (18 k-points) on 16 vCPUs (AMD EPYC), summing to 6.9 min.", "r²SCAN single point, 2 runs (24 atoms): 13 s (72 k-points) and 14 s (32 k-points) on 4 vCPUs (AMD EPYC).", "Together these used 3.3 vCPU-hours.", "Its runs, timed or not, include those on the perfect crystal."]}}